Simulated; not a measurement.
{"formula": "BiAsO4", "space_group": "Pmn2_1", "property": "band gap", "method": {"name": "HSE06, without phonons or spin–orbit coupling, but for the values that name the coupling", "program": "dft", "known_error": "In our tests on 56 compounds of Tl, Pb or Bi, HSE06 without spin–orbit coupling missed the measured gap by 0.5 eV on average, and was usually too wide."}, "notes": ["HSE06's band edges were sought on its k-mesh, at points where the ground state's bands lie at or near their edges, and where its own levels pointed to a narrower gap. So a place that symmetry doesn't fix is usually taken from those bands, and is only rough.", "The change that spin–orbit coupling makes to the gap is from HSE06 made self-consistent with it.", "In our tests on 16 gaps under 4 eV, HSE06 with the coupling was 0.2 eV narrower than measured on average, and it can be 1 eV narrower in an ionic crystal.", "Coordinates of k are in the reciprocal axes of the conventional cell."], "structure": {"cell": {"a": 7.094, "b": 5.035, "c": 4.904}, "sites": [["Bi", "2a", 0, 0.1026, 0], ["As", "2a", 0, 0.6634, 0.4612], ["O", "2a", 0, 0.3377, 0.4009], ["O", "2a", 0, 0.6912, 0.8032], ["O", "4b", 0.1818, 0.8339, 0.3124]], "relaxed_in": "r²SCAN", "starting_structure": "a calculated one from the Alexandria database"}, "values": {"band_gap_eV": 4.44, "gap_type": "indirect, but nearly direct", "valence_top_at": "near k = (0.37, 0.5, 0)", "conduction_bottom_at": "near k = (0.29, 0.5, 0)", "least_direct_gap_eV": 4.46, "least_direct_gap_at": "near k = (0.33, 0.5, 0)", "band_gap_with_spin_orbit_eV": 3.52, "gap_type_with_spin_orbit": "indirect", "least_direct_gap_with_spin_orbit_eV": 3.66}, "ground_state": {"method": "r²SCAN", "program": "dft", "energy_above_hull_meV_per_atom": 37, "band_gap_eV": 3.7, "band_gap_with_spin_orbit_eV": 2.84, "magnetic_order": "none"}, "notes_on_the_results": {"notes": ["At their nearest, the two edges' k-points lie 0.08 Å⁻¹ apart.", "The remaining notes are on the crystal's structure and ground state.", "The crystal lies 37 meV per atom above another structure of this formula, a measured one (COD 9011234) in space group P2_1/c."]}, "run_times": {"this_property": ["HSE06 single point with band energies, 2 runs (12 atoms): 12 s (36 k-points, bands at 10 k-points) and 12 s (24 k-points, bands at 4 k-points) on 16 vCPUs (AMD EPYC).", "HSE06+SOC single point with band energies (12 atoms, 24 k-points, bands at 4 k-points): 75 s on 16 vCPUs (AMD EPYC).", "Together these used 26 vCPU-minutes."]}}